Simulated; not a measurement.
{"formula": "Ba5MgAu2", "space_group": "I4/mcm", "property": "Bader charges", "method": {"name": "r²SCAN, with Bader's analysis of the density", "program": "our DFT code", "known_error": "In our tests on over 100 crystals, our DFT code's and VASP's mean charges of an element differed by 0.01 e in the median, and by about 0.3 e at most, in perchlorates, where our DFT code's match a calculation with all the electrons."}, "notes": ["A Bader charge is not an oxidation state: in a salt it's usually smaller, and in an alloy it also counts how the atoms share the space.", "Our own script averages the atoms' charges, and gives any maximum of the density on a bond between two like atoms of a non-metal or metalloid to those atoms.", "The values leave out spin–orbit coupling.", "The remaining notes are on the crystal's structure and ground state.", "r²SCAN can give a metal moments that are too large, or that the real one lacks, and can choose the wrong order."], "caution": "Some of these results are doubtful; see the notes after them.", "structure": {"cell": {"a": 9.114, "c": 16.385}, "sites": [["Ba", "4c", 0, 0, 0], ["Ba", "16l", 0.1612, 0.6612, 0.1332], ["Mg", "4a", 0, 0, 0.25], ["Au", "8h", 0.364, 0.864, 0]], "relaxed_in": "r²SCAN", "starting_structure": "a calculated one from the Alexandria database"}, "values": {"mean_charges_e": null}, "ground_state": {"method": "r²SCAN", "program": "our DFT code", "energy_above_hull_meV_per_atom": 20, "magnetic_order": "ferromagnetic", "kind_of_order_is_decided_in_this_method": false}, "notes_on_the_results": {"notes": ["A run for this analysis departs from the ground state's: a moment differs by 0.17 μB. So one of the two isn't converged, or they are in different states. For that reason its figures, which follow, don't count as the crystal's values.", "Bader charges, in e, as each element's mean: Ba +0.93, Mg −1.56 and Au −1.55.", "The atoms' regions have mean volumes, in Å³, of: Ba 37.9, Mg 64.8 and Au 42.9."]}, "run_times": {"this_property": ["Our DFT code, r²SCAN single point with Bader charges, 2 runs (16 atoms, 147 k-points, spin-polarised): 2.0 to 2.4 min each on 16 vCPUs (Intel Xeon)."]}}